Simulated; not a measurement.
{"series": "Metals at charge +2 in hydrogenated amorphous silicon, with 10% H", "what_changes": "the metal", "about": "These values are gathered from the members' own records, and the series may have further members that aren't given here. A pair of members is compared in the methods that have both. The methods disagree on it if two put it in opposite orders, each by more than any stated margin, and it's otherwise too close to tell if one is within that margin. Signs are counted likewise. A percentage is null where the mean size is within the margin. Agreement between methods doesn't show that they're right.", "quantities": [{"quantity": "the barrier to moving 10 Å from the lowest site, in eV", "methods_and_checks": ["Plane-wave PAW DFT, at Γ, as means over one to four periodic amorphous cells. The cells were quenched by a learned potential, or built by bond switching with an assumed chemistry and annealed by one, and then relaxed by DFT. r²SCAN found the structures. The other methods are single points at its lowest sites and its one or two highest tops, and may themselves prefer others. DD-PBE0 is PBE0 with 1/ε∞ of exact exchange. The guest is one added atom, and a charge is the whole cell's. The barriers missed their check, as singly charged ions' barriers in SiO₂ and As₂Se₃ were about a quarter too low, and most other films and charges are unchecked. Cells scatter by about 20%, and barriers over 2.8 eV are usually too high, as lower chains are missed."], "members": [{"member": "Ca", "note": "r²SCAN's cells give 3.10, 1.47 and 2.36. Some have doubts on their state or path.", "r²SCAN": 2.31, "r²SCAN+rVV10": 2.32, "PBEsol": 1.88, "HSE06": 2.25, "DD-PBE0": 2.11}, {"member": "Sr", "note": "r²SCAN's cells give 3.93, 2.11 and 3.73. Some have doubts on their state or path.", "r²SCAN": 3.26, "r²SCAN+rVV10": 3.26, "PBEsol": 2.57, "HSE06": 3.19, "DD-PBE0": 2.96}, {"member": "Ba", "note": "r²SCAN's cells give 4.07, 2.62 and 3.96. Some have doubts on their state or path.", "r²SCAN": 3.55, "r²SCAN+rVV10": 3.56, "PBEsol": 2.78, "HSE06": 3.38, "DD-PBE0": 3.19}], "agreement": {"margin": 0.15, "all methods": {"on_each_member's_sign": {"agree": 3, "disagree": 0}, "on_each_pair's_order": {"agree": 3, "disagree": 0}}, "r²SCAN+rVV10 against r²SCAN": {"on_each_member's_sign": {"agree": 3, "disagree": 0}, "on_each_pair's_order": {"agree": 3, "disagree": 0}, "mean_difference": 0.00667, "mean_absolute_difference_as_percent_of_the_mean_size": 0.2, "mean_absolute_difference_in_changes_between_members_as_percent_of_their_mean_size": 0.8}, "PBEsol against r²SCAN": {"on_each_member's_sign": {"agree": 3, "disagree": 0}, "on_each_pair's_order": {"agree": 3, "disagree": 0}, "mean_difference": -0.63, "mean_absolute_difference_as_percent_of_the_mean_size": 20.7, "mean_absolute_difference_in_changes_between_members_as_percent_of_their_mean_size": 27.4}, "HSE06 against r²SCAN": {"on_each_member's_sign": {"agree": 3, "disagree": 0}, "on_each_pair's_order": {"agree": 3, "disagree": 0}, "mean_difference": -0.1, "mean_absolute_difference_as_percent_of_the_mean_size": 3.3, "mean_absolute_difference_in_changes_between_members_as_percent_of_their_mean_size": 8.9}, "DD-PBE0 against r²SCAN": {"on_each_member's_sign": {"agree": 3, "disagree": 0}, "on_each_pair's_order": {"agree": 3, "disagree": 0}, "mean_difference": -0.287, "mean_absolute_difference_as_percent_of_the_mean_size": 9.4, "mean_absolute_difference_in_changes_between_members_as_percent_of_their_mean_size": 12.9}}}]}